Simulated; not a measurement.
{"formula": "C11H16Ag4I4N4", "space_group": "P2/c", "property": "relaxed structure and formation energy", "method": {"name": "r²SCAN+rVV10", "program": "dft", "known_error": "On molecular and organic crystals with hydrogen in our tests, none with a Hubbard U, it put 14 formation energies 0.1 eV per atom below their measured enthalpies, and made volumes 5% too small, on average. Its competing phases and elements may have used any of our builds. Put on one zero, their energies agreed within 0.13 meV per atom in nine of ten, but about one magnetic run in fifty ended in another state."}, "notes": ["The values with spin–orbit coupling rest on a further run, with no atom moved. All the others leave it out.", "The hull is built from a list of measured and predicted phases of these elements, in the same method. Most of those were relaxed by a learned potential and then loosely by DFT, which in a few left the potential's cell as it was.", "In our tests the cohesive energies of 22 transition metals missed by 0.4 eV per atom on average, and a compound carries its elements' errors in proportion.", "The formation energy leaves out zero-point energy, which matters with so much hydrogen.", "An organic compound can lie far above the hull and still keep, since its bonds change only over high barriers.", "The groups are judged by their atoms' distances, and leave out bonds to metals.", "A label such as Ag1 counts that element's sites, in the structure's order.", "The formation energy is relative to fcc Ag, graphite, N₂ molecules, H₂ molecules and solid I₂.", "Our list of phases has no other structure of this formula, so none was compared.", "r²SCAN+rVV10 puts Cu's and Ag's filled d levels too high, so such a compound's gap is typically 0.6 to 1.1 eV too narrow, and can close.", "With spin–orbit coupling a gap in r²SCAN+rVV10 is usually too narrow, so it needn't be nearer the real one than the gap without."], "caution": "Some of these results are doubtful; see the notes after them.", "values": {"formation_energy_eV_per_atom": -0.133, "energy_above_hull_meV_per_atom": 174, "cohesive_energy_eV_per_atom": 4.23, "band_gap_eV": 2.84, "gap_is_direct": true, "least_direct_gap_eV": 2.84, "density_g_per_cm3": 3.61, "volume_Å3_per_atom": 13.49, "magnetic_order": "none", "formation_energy_with_spin_orbit_eV_per_atom": -0.131, "band_gap_with_spin_orbit_eV": 2.7, "least_direct_gap_with_spin_orbit_eV": 2.7, "covalent_groups_of_non_metals_per_formula_unit": {"C11H16N4": 1}, "dimensions_of_bonding": 2, "is_polar": false, "nearest_neighbours_Å": {"C–H": 1.08, "C–N": 1.33, "Ag–N": 2.26, "Ag–I": 2.8}, "neighbours": {"Ag1": "1 N at 2.26 Å, 3 I (1 at 2.80, 1 at 2.89 and 1 at 2.95 Å) and 2 Ag at 2.91 and 3.00 Å [AgNI₃ tetrahedron, angles 93 to 121°]", "Ag2": "4 I at 2.87 to 2.93 Å and 3 Ag (1 at 2.91, 1 at 3.00 and 1 at 3.08 Å) [AgI₄ tetrahedron, angles 99 to 118°]", "C1": "2 H at 1.09 Å (108° apart) and 2 C at 1.52 Å (C–C–C 110°)", "C2": "2 H at 1.09 Å (108° apart), 1 N at 1.45 Å and 1 C at 1.52 Å (N–C–C 112°)", "C3": "3 H at 1.09 Å and 1 C at 1.48 Å", "C4": "2 N at 1.33 and 1.36 Å and 1 C at 1.48 Å", "C5 and C6": "1 H at 1.08 Å, 1 C at 1.36 Å and 1 N at 1.38 Å (C–C–N 106 to 109°)", "N1": "3 C (1 at 1.36, 1 at 1.38 and 1 at 1.45 Å)", "N2": "2 C at 1.33 and 1.38 Å (107° apart) and 1 Ag at 2.26 Å", "H1, H2, H3, H4, H5, H6, H7 and H8": "1 C at 1.08 to 1.09 Å", "I1": "3 Ag (1 at 2.80, 1 at 2.89 and 1 at 2.93 Å)", "I2": "4 Ag at 2.87 to 2.95 Å"}, "shortest_distances_of_other_pairs_Å": {"Ag–C": 3.23}, "lowest_mixture_of_other_formulas": [{"formula": "NH4I", "space_group": "P4/nmm", "share_of_atoms": 0.615, "formation_energy_eV_per_atom": -0.499, "structure_is_from": "the Materials Project"}, {"formula": "C", "share_of_atoms": 0.282}, {"formula": "Ag", "share_of_atoms": 0.103}], "energy_above_that_mixture_meV_per_atom": 174}, "structure": {"cell": {"a": 12.886, "b": 4.441, "c": 21.128, "beta": 119.49}, "sites": [["Ag", "4g", 0.3494, 0.0126, 0.1075], ["Ag", "4g", 0.3629, 0.4729, 0.7035], ["C", "2e", 0, 0.7615, 0.25], ["C", "4g", 0.087, 0.4347, 0.8129], ["C", "4g", 0.1031, 0.4313, 0.9634], ["C", "4g", 0.1795, 0.2562, 0.9427], ["C", "4g", 0.2558, 0.0693, 0.8771], ["C", "4g", 0.3155, 0.0438, 0.446], ["N", "4g", 0.1696, 0.2581, 0.8755], ["N", "4g", 0.2675, 0.0732, 0.9861], ["H", "4g", 0.0086, 0.3807, 0.9282], ["H", "4g", 0.049, 0.0942, 0.7319], ["H", "4g", 0.0394, 0.4144, 0.3306], ["H", "4g", 0.127, 0.3731, 0.0191], ["H", "4g", 0.1158, 0.3264, 0.4612], ["H", "4g", 0.139, 0.4256, 0.296], ["H", "4g", 0.2668, 0.0376, 0.8302], ["H", "4g", 0.3894, 0.1992, 0.4692], ["I", "4g", 0.1971, 0.0329, 0.1669], ["I", "4g", 0.4847, 0.4796, 0.8599]], "relaxed_in": "r²SCAN+rVV10", "before_relaxation": {"source": "a measured one from the Crystallography Open Database", "space_group": "P2/c", "cell": {"a": 12.809, "b": 4.541, "c": 21.289, "beta": 118.99}, "sites": [["Ag", "4g", 0.3463, 0.0145, 0.1005], ["Ag", "4g", 0.3542, 0.4548, 0.707], ["C", "2e", 0, 0.775, 0.25], ["C", "4g", 0.0896, 0.419, 0.8114], ["C", "4g", 0.0988, 0.414, 0.9589], ["C", "4g", 0.1777, 0.239, 0.9386], ["C", "4g", 0.2576, 0.057, 0.8761], ["C", "4g", 0.3142, 0.05, 0.442], ["N", "4g", 0.1693, 0.246, 0.873], ["N", "4g", 0.2657, 0.064, 0.9819], ["H", "4g", 0.017, 0.3893, 0.9228], ["H", "4g", 0.042, 0.0999, 0.7327], ["H", "4g", 0.0466, 0.4433, 0.3254], ["H", "4g", 0.1093, 0.3456, 0.0043], ["H", "4g", 0.1199, 0.3814, 0.4626], ["H", "4g", 0.1359, 0.4682, 0.2949], ["H", "4g", 0.2737, 0.0153, 0.8389], ["H", "4g", 0.3773, 0.1834, 0.4588], ["I", "4g", 0.2008, 0.0462, 0.1656], ["I", "4g", 0.4939, 0.4767, 0.8586]]}}, "measured": ["Measured at 298 K: a = 12.809 Å, b = 4.541 Å, c = 21.289 Å and β = 118.99° (Yuan et al., Acta Crystallographica C, 2013; COD 2018832). The relaxed volume is 2.8% smaller. In the measured cell, the relaxed fractional coordinates put every atom but H within 0.19 Å of its measured place, and every H within 0.32 Å. A measured place of H is often rough, above all where it was found with X-rays, which hardly see H and put it too near the atom that it is bonded to. One Ag atom's 3 nearest Ag in the measured crystal lie at a mean of 3.21 Å, and in the relaxed one the same atoms lie at a mean of 3.00 Å. Either the calculation or the measurement may be at fault, since published coordinates are often much less sure than the cell."], "notes_on_the_results": {"notes": ["DFT reaches this structure both by itself and after a learned potential has taken the relaxation's first steps. No distortion of lower symmetry was looked for, except any that an order of spins or orbitals brings, so the crystal may be unstable against one.", "Through its 1 N and 3 I, Ag1 shares edges with 2 Ag, and corners with 4 Ag (Ag–I–Ag 99 to 102°). Through its 4 I, Ag2 shares edges with 3 Ag, and corners with 4 Ag (Ag–I–Ag 99 to 102°). That count leaves out C.", "The strongest bonds, judged by their lengths, form layers, and the shortest contact between those is H–H at 2.72 Å. Between atoms other than H it is C–I at 3.64 Å.", "No moments survive from a start with parallel spins.", "The band gap is direct, at Γ.", "Its band edges weren't searched for again with spin–orbit coupling, so its gap with that may be too wide."]}, "run_times": {"relaxation_and_ground_state": ["The learned potential PET-MAD, first guess at the structure, which DFT may not use (78 atoms): 41 s on 4 vCPUs (AMD EPYC).", "r²SCAN+rVV10 single point, 3 runs (78 atoms): from 7 s (8 k-points) to 23 s (15 k-points, spin-polarised) on 16 vCPUs (AMD EPYC), summing to 51 s.", "r²SCAN+rVV10 relaxation, 4 runs (78 atoms): from 30 s (42 k-points, 2 steps) to 2.0 min (15 k-points, 12 steps) on 16 vCPUs, summing to 4.4 min.", "r²SCAN+rVV10 single point with band energies, 2 runs (78 atoms, 15 k-points): 18 s (bands at 6 k-points) and 43 s (bands at 39 k-points) on 16 vCPUs.", "r²SCAN+rVV10+SOC single point with band energies (78 atoms, 8 k-points, bands at 11 k-points): 55 s on 16 vCPUs (AMD EPYC).", "Together these used 2.0 vCPU-hours."]}}